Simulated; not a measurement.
{"step": "CHC(CH)O* → CHCO* + CH*", "face": "Ru(10-15)", "about": "Part of a network of reactions for the thermal atomic layer deposition of Ru on itself. The slab was cut from the crystal at rev-vdW-DF2's lattice (a = 2.711, c = 4.276 Å), and is 7.2 Å thick, with its lowest 50% of atoms held. It has narrow (0001) terraces, between steps of both close-packed sorts. In rev-vdW-DF2's tests of this slab with Cl, CO and an adatom, a finer k-mesh than the energies' moved an energy of adsorption by up to 0.01 eV (0.6%), a wider cell (where the site was the same) by 0.01 eV (0.6%), and more held layers by 0.13 eV (7.0%), where the percentages are of those energies' mean size.", "method": "Plane-wave PAW DFT in our DFT code. rev-vdW-DF2 made the structures and vibrations, from starts that learned potentials proposed, and r²SCAN+rVV10, optB88-vdW and RPBE are single points on those structures. optB88-vdW is close kin to rev-vdW-DF2, so their agreement shows little, and RPBE has no dispersion, so it binds large fragments too weakly. A star marks what is adsorbed. Each fragment is alone in its cell on a clean face, where a film that grows is crowded and rough. Energies are electronic, with no zero-point energy unless they say so. The slab is Ru80, with its lowest 40 atoms held, in a cell of 1.35 nm² by 22.5 Å, with a dipole correction. Its k-mesh is 2×2 shifted for structures and 3×3 for energies, which are extrapolated from a Gaussian smearing of 0.2 eV. Each energy had a search for lower electronic states. rev-vdW-DF2's also tested for a magnet, and the other methods have spin only where it found one. Wavenumbers are with the slab held still, so by the reduced mass the stretch of a bond to one of its atoms is too low, by up to about half where that atom is much the lighter. Reactants and products are each at their lowest found, and apart, from runs that aren't among those timed here. Atoms count as bonded within 1.22 times the sum of their covalent radii plus 0.1 Å, and hollows of different stacking aren't told apart.", "search": "The learned potential PET-MAD began 18 scans and 40 guesses with the bonds half made, and refined the lowest, which it also tried at 24 other places. Another learned potential climbed from 32 copies of the lowest tops. DFT tried 3 of the lowest paths, and a lower one may exist. Moves between sites and conformers are taken to be faster than the step. One calculator jumped between all these structures, which is the likely cause of any warning on its trajectory's energy.", "known_errors": ["Against 15 barriers of small molecules on Ru, Rh, Ir and NiAl, derived from measurements (three are those of functionals that match molecular beams, one of them RPBE), the mean absolute error was 0.41 eV (46% of the mean size) in rev-vdW-DF2, 0.50 (55%) in r²SCAN+rVV10, 0.35 (39%) in optB88-vdW and 0.16 (18%) in RPBE. On average rev-vdW-DF2 put the 7 from the gas 0.56 eV (77%) too low, the 5 splittings on the surface 0.29 eV (31%) too low and the 3 recombinations 0.28 eV (22%) too high. In rev-vdW-DF2, 29 differences between them of over 0.2 eV (0.87 on average) were 58% off, and 86% had the right sign. So rev-vdW-DF2 missed our pass mark (0.2 eV and 25%, with differences under 50% off and 85% right in sign). RPBE met it. Trends between faces are barely tested. No measured case had a halogen, a precursor or a large ligand, or was on Mo or a silicide.", "A random 162 steps were searched again on PET-MAD alone, about three times as hard and from another seed. In rev-vdW-DF2 its top was over 0.1 eV lower (about 14% of a typical barrier) in 24, and that much higher in 11. Only 10 of the lower ones were converged saddles that lead to the products, and those were at most 0.5 eV lower.", "As a test of the program alone, VASP made r²SCAN+rVV10 single points on the same structures for 1099 steps of smaller fragments without spin. Its barriers differed from our DFT code's by a mean 0.004 eV (0.6% of their mean size), and by at most 0.03."], "outcome": "The top is a saddle that was converged on DFT's forces, with a negative curvature along its mode. DFT relaxations from its two sides gave the structures before and after it. Those could stop at 0.05 eV/Å, so either may be a shelf and no true minimum.", "top_above_the_reactants_eV": {"rev-vdW-DF2": 0.91, "r²SCAN+rVV10": 1.0, "optB88-vdW": 1.0, "RPBE": 0.89, "range": "0.11 eV, 12% of their mean size (0.09 eV without RPBE)"}, "reaction_energy_eV": {"rev-vdW-DF2": -0.55, "r²SCAN+rVV10": -0.62, "optB88-vdW": -0.44, "RPBE": -0.58, "range": "0.18 eV, 33% of their mean size (0.18 eV without RPBE)", "signs": "agree"}, "rates": {"about": "By transition-state theory, at kT/h over the highest in free energy of the top and the two sides, with no tunnelling, diffusion or count of equivalent paths. Where two fragments meet, a constant is per site, and is to be multiplied by both coverages. The adsorbate's atoms vibrate harmonically on a rigid slab, with imaginary modes and those under 50 cm⁻¹ raised to that, which understates the entropy of what is loosely bound.", "°C": [200, 300, 400], "forward": {"rev-vdW-DF2_zero_point_change_to_the_top_eV": -0.09, "rev-vdW-DF2_prefactor_over_the_top_at_300_°C_per_s": "1.1e+13", "log10_rate_constant_per_s": {"rev-vdW-DF2": [4.2, 5.8, 7.0], "r²SCAN+rVV10": [3.3, 5.1, 6.3], "optB88-vdW": [3.2, 5.0, 6.3], "RPBE": [4.4, 6.0, 7.1], "range": [1.2, 1.0, 0.8], "range_without_RPBE": [1.0, 0.8, 0.7]}}, "backward": {"rev-vdW-DF2_zero_point_change_to_the_top_eV": 0.01, "rev-vdW-DF2_prefactor_over_the_top_at_300_°C_per_s": "3.0e+12", "log10_rate_constant_per_s": {"rev-vdW-DF2": [-3.2, -0.4, 1.5], "r²SCAN+rVV10": [-4.9, -1.8, 0.3], "optB88-vdW": [-3.0, -0.3, 1.6], "RPBE": [-3.2, -0.5, 1.5], "range": [1.9, 1.5, 1.3], "range_without_RPBE": [1.9, 1.5, 1.3]}}}, "in_rev-vdW-DF2": {"apart": {"CHC(CH)O*": "C to 2 Ru (×2); C to 1 Ru; O to 1 Ru", "CH*": "C to 4 Ru", "CHCO*": "C to 2 Ru; C to 3 Ru; O to 1 Ru"}, "along_the_path": {"before": {"eV_against_the_top_on_the_structures_mesh": -0.88, "parting_C1–C3_Å": 1.44, "bonded": "C to 3 Ru; C to 2 Ru (×2); O to 1 Ru"}, "top": {"eV_against_the_top_on_the_structures_mesh": 0.0, "parting_C1–C3_Å": 1.95, "bonded": "C to 3 Ru; C to 2 Ru (×2); O to 1 Ru"}, "after": {"eV_against_the_top_on_the_structures_mesh": -0.35, "parting_C1–C3_Å": 2.79, "bonded": "C to 3 Ru; C to 2 Ru (×2); O to 1 Ru"}}, "at_the_top": {"bonds_to_the_slab_Å": {"C1–Ru(s)": [2.01, 2.05, 2.14], "C3–Ru(s)": [2.19, 2.21], "C4–Ru(s)": [2.08, 2.1], "O6–Ru(s)": [2.04]}, "own_bonds_Å": {"C1–H2": 1.1, "C3–C4": 1.45, "C4–H5": 1.1, "C3–O6": 1.31}, "bader_charge_e": -1.18, "bader_charges_e": {"C1": -0.52, "H2": 0.1, "C3": 0.48, "C4": -0.31, "H5": 0.06, "O6": -1.0}, "work_function_eV": {"clean": 4.87, "with_it": 4.89}, "d_band_centre_of_the_bonded_atoms_when_clean_eV": -1.46, "largest_move_of_a_slab_atom_Å": 0.17, "wavenumbers_cm-1": "424i 176 251 338 347 372 436 467 578 612 618 684 908 953 1028 1238 2988 2997", "structure_Å": "C1 0.00 0.00 0.43; H2 0.08 -0.24 1.50; C3 1.65 1.00 0.65; C4 1.36 2.43 0.60; H5 0.93 2.92 1.48; O6 2.38 0.38 1.55; Ru(s) 1.22 0.12 -1.32; Ru(s) -1.19 1.20 -0.67; Ru(s) -0.84 -1.49 -0.70; Ru(s) 3.60 0.33 -0.09; Ru(s) 0.89 2.84 -1.40; Ru(s) 3.20 3.06 -0.16"}}, "run_times": ["a search for a fragment's poses with the learned potential PET-MAD (86 atoms): 654 s on 16 vCPUs (AMD EPYC).", "a search for a step's saddles with the learned potential PET-MAD (86 atoms): 776 s on 16 vCPUs (AMD EPYC).", "rev-vdW-DF2 search for a saddle and its ends in our DFT code, with the learned potential PET-MAD choosing the steps (86 atoms): 1,978 s on 16 vCPUs (Intel Xeon).", "rev-vdW-DF2 relaxation of a slab in our DFT code (80 atoms): 45 s on 16 vCPUs (AMD EPYC).", "rev-vdW-DF2 single point on a slab in our DFT code, with a search for lower electronic states, 3 runs (80 to 86 atoms): 29 to 476 s each on 16 vCPUs (AMD EPYC).", "r²SCAN+rVV10 single point on a slab in our DFT code, with a search for lower electronic states, 2 runs (80 to 86 atoms): 156 to 442 s each on 16 vCPUs (AMD EPYC, Intel Xeon).", "optB88-vdW single point on a slab in our DFT code, with a search for lower electronic states, 2 runs (80 to 86 atoms): 54 to 57 s each on 16 vCPUs (AMD EPYC).", "RPBE single point on a slab in our DFT code, with a search for lower electronic states, 2 runs (80 to 86 atoms): 37 to 169 s each on 16 vCPUs (AMD EPYC, Intel Xeon).", "searches for saddles and their ends with a learned potential, and not DFT (86 atoms): 11 s on one shared H100.", "rev-vdW-DF2 force constants of an adsorbate by finite differences in our DFT code (86 atoms): 1,086 s on 16 vCPUs (AMD EPYC)."]}